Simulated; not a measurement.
{"formula": "La8CoRhPt2", "space_group": "P2/m", "property": "Bader charges", "method": {"name": "r²SCAN, with Bader's analysis of the density", "program": "our DFT code", "known_error": "In our tests on over 100 crystals, our DFT code's and VASP's mean charges of an element differed by 0.01 e in the median, and by about 0.3 e at most, in perchlorates, where our DFT code's match a calculation with all the electrons."}, "notes": ["Sites are numbered by element in the order of the structure's list, and are given only where an element's atoms differ by 0.05 e or more.", "A Bader charge is not an oxidation state: in a salt it's usually smaller, and in an alloy it also counts how the atoms share the space.", "Our own script averages the atoms' charges, and gives any maximum of the density on a bond between two like atoms of a non-metal or metalloid to those atoms.", "Electrons between the atoms, as in an electride, count as an atom's unless the density has a maximum there.", "The values leave out spin–orbit coupling.", "The remaining notes are on the crystal's structure and ground state.", "r²SCAN puts the magnetic metals Cr, Fe and Co too low in energy beside many of their compounds, so one that has been made can seem unstable, most of all where that element is among its competing phases."], "values": {"mean_charges_e": {"La": 1.06, "Co": -1.91, "Rh": -2.16, "Pt": -2.21}, "charges_of_unlike_sites_e": {"La1": 1.06, "La2": 1.14, "La3": 1.02}, "mean_basin_volumes_Å3": {"La": 30.2, "Co": 29.8, "Rh": 37.2, "Pt": 40.0}}, "structure": {"cell": {"a": 6.458, "b": 8.645, "c": 6.961, "beta": 91.27}, "sites": [["La", "2m", 0.3718, 0, 0.2487], ["La", "2n", 0.3807, 0.5, 0.2495], ["La", "4o", 0.1261, 0.2408, 0.776], ["Co", "1a", 0, 0, 0], ["Rh", "1b", 0, 0.5, 0], ["Pt", "2l", 0.5, 0.2498, 0.5]], "relaxed_in": "r²SCAN", "starting_structure": "a calculated one from the Alexandria database"}, "ground_state": {"method": "r²SCAN", "program": "our DFT code", "energy_above_hull_meV_per_atom": 86, "magnetic_order": "none"}, "run_times": {"this_property": ["Our DFT code, r²SCAN single point with Bader charges (12 atoms, 224 k-points): 44 s on 16 vCPUs (Intel Xeon)."]}}